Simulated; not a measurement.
{"material": "amorphous SrZrO₃ on GaN", "family": "amorphous insulators on GaN and silicon carbide", "design": {"channel": "GaN", "host": "Sr", "guest": "Zr", "share": 0.5, "nitrogen": 0}, "what": "one periodic stack of amorphous SrZrO₃ and GaN(0001), with two interfaces", "formula": "Ga120Sr21Zr21H18N120O72", "method": "Quenched from the melt with the learned potential PET-MAD, and partly relaxed in r²SCAN with the channel's inner planes held. The barriers use this stack's line-up, HSE06 edges for the channel, and dielectric-dependent PBE0 edges for the vibrating glass. The channel is two mirrored halves, whose backs are capped with hydrogen and face each other across a gap.", "check_against_measurements": {"summary": "Barriers for holes were compared with 18 photoemission values from three groups, mostly of simple oxides on GaN. A change of insulator within one group's values was 0.63 eV off, against 1.03 eV for predicting no change, but among the metal oxides alone it was hardly better than predicting no change. Barriers for electrons failed the same check (1.6 eV off, no better than no change), and oxynitrides, the interface's own dipole and the other properties are unchecked.", "properties": {"barrier for holes": {"bar": "missed, with an error in a change of 0.63 eV, where 0.5 was allowed and predicting no change gives 1.03", "least_change_taken_as_resolved": "0.65 eV"}}, "failed": {"barrier for electrons": "an error in a change of 1.63 eV, against a bar of 0.50 and 1.60 for predicting no change"}}, "known_limit": "Against 12 measured cases on GaN and SiC, ten of this method's conduction edges were within about 0.8 eV, as often high as low. MgO's was about 3 eV too low, and that of an oxide of Al and Ti 1.5 eV too high. So a change in the barrier for electrons between insulators was no better than predicting none.", "caveats": ["By our own rule, a cell is partly crystallised if its cations' strongest Bragg peak is over half a perfect crystal's. Glassy ones have 0.15 to 0.4 of it, and some lie between.", "The hybrid's gaps of these glasses can miss those of real films by about 2 eV either way. Silica's is 9.9 eV against a measured 8.9 (Afanas'ev and Stesmans, 2000), and MgO's barriers on GaN are 2.3 eV for holes and 0.1 for electrons, against a measured 1.2 and 2.8 (Supardan and colleagues, 2019)."], "against_photoemission": "This very pair wasn't compared. In the check's ZrO₂ on GaN, the insulator's conduction edge over the channel's valence edge is 0.32 eV below one group's measured value, and the barrier for holes is 0.75 eV above one group's measured value. This design may miss by another amount.", "quench_ps": 13.8, "partly_crystallised": false, "strongest_bragg_peak_of_the_cations": 0.178, "barriers_ev": {"electrons": 1.089, "holes": 1.362}, "r2scan_gap_at_one_k_point_ev": 2.204, "largest_force_left_ev_angstrom": 0.104, "structure_from_learned_potential": {"lattice_angstrom": [[9.567, 5.524, 0.0], [-9.567, 5.524, 0.0], [0.0, 0.0, 48.348]], "sites_fractional": [["Ga", 0.9988, 0.5006, 0.5809], ["Ga", 0.1664, 0.8313, 0.5819], ["Ga", 0.0056, 0.0022, 0.5839], ["Ga", 0.1622, 0.3291, 0.5777], ["Ga", 0.3333, 0.6656, 0.5809], ["Ga", 0.3494, 0.1699, 0.5829], ["Ga", 0.4992, 0.5006, 0.5795], ["Ga", 0.6654, 0.8362, 0.5793], ["Ga", 0.4945, 0.9928, 0.5782], ["Ga", 0.6721, 0.3439, 0.5761], ["Ga", 0.833, 0.6687, 0.5796], ["Ga", 0.8273, 0.1688, 0.5805], ["N", 0.1673, 0.6656, 0.5675], ["N", 0.3305, 0.998, 0.5672], ["N", 0.175, 0.1653, 0.5684], ["N", 0.332, 0.4996, 0.5668], ["N", 0.4973, 0.8293, 0.5659], ["N", 0.501, 0.3372, 0.5662], ["N", 0.6661, 0.6686, 0.5668], ["N", 0.8366, 0.0037, 0.5686], ["N", 0.6604, 0.1664, 0.5664], ["N", 0.8401, 0.5083, 0.5652], ["N", 0.001, 0.8351, 0.5683], ["N", 0.9945, 0.3329, 0.5667], ["Ga", 0.1668, 0.6667, 0.5272], ["Ga", 0.3322, 0.9999, 0.5269], ["Ga", 0.168, 0.1652, 0.5276], ["Ga", 0.3334, 0.5006, 0.5265], ["Ga", 0.4993, 0.8322, 0.526], ["Ga", 0.4986, 0.3331, 0.5261], ["Ga", 0.6667, 0.6667, 0.5265], ["Ga", 0.8349, 0.0009, 0.5275], ["Ga", 0.6661, 0.1661, 0.5262], ["Ga", 0.8354, 0.5021, 0.5257], ["Ga", 0.0007, 0.8342, 0.5275], ["Ga", 0.9988, 0.3336, 0.5265], ["N", 0.0, 0.5, 0.5134], ["N", 0.1667, 0.8333, 0.5134], ["N", 0.0, 0.0, 0.5134], ["N", 0.1667, 0.3333, 0.5134], ["N", 0.3333, 0.6667, 0.5134], ["N", 0.3333, 0.1667, 0.5134], ["N", 0.5, 0.5, 0.5134], ["N", 0.6667, 0.8333, 0.5134], ["N", 0.5, 0.0, 0.5134], ["N", 0.6667, 0.3333, 0.5134], ["N", 0.8333, 0.6667, 0.5134], ["N", 0.8333, 0.1667, 0.5134], ["Ga", 0.0, 0.5, 0.4729], ["Ga", 0.1667, 0.8333, 0.4729], ["Ga", 0.0, 0.0, 0.4729], ["Ga", 0.1667, 0.3333, 0.4729], ["Ga", 0.3333, 0.6667, 0.4729], ["Ga", 0.3333, 0.1667, 0.4729], ["Ga", 0.5, 0.5, 0.4729], ["Ga", 0.6667, 0.8333, 0.4729], ["Ga", 0.5, 0.0, 0.4729], ["Ga", 0.6667, 0.3333, 0.4729], ["Ga", 0.8333, 0.6667, 0.4729], ["Ga", 0.8333, 0.1667, 0.4729], ["N", 0.1667, 0.6667, 0.4596], ["N", 0.3333, 1.0, 0.4596], ["N", 0.1667, 0.1667, 0.4596], ["N", 0.3333, 0.5, 0.4596], ["N", 0.5, 0.8333, 0.4596], ["N", 0.5, 0.3333, 0.4596], ["N", 0.6667, 0.6667, 0.4596], ["N", 0.8333, 1.0, 0.4596], ["N", 0.6667, 0.1667, 0.4596], ["N", 0.8333, 0.5, 0.4596], ["N", 0.0, 0.8333, 0.4596], ["N", 1.0, 0.3333, 0.4596], ["Ga", 0.1667, 0.6667, 0.4192], ["Ga", 0.3333, 1.0, 0.4192], ["Ga", 0.1667, 0.1667, 0.4192], ["Ga", 0.3333, 0.5, 0.4192], ["Ga", 0.5, 0.8333, 0.4192], ["Ga", 0.5, 0.3333, 0.4192], ["Ga", 0.6667, 0.6667, 0.4192], ["Ga", 0.8333, 1.0, 0.4192], ["Ga", 0.6667, 0.1667, 0.4192], ["Ga", 0.8333, 0.5, 0.4192], ["Ga", 0.0, 0.8333, 0.4192], ["Ga", 1.0, 0.3333, 0.4192], ["N", 0.0, 0.5, 0.4059], ["N", 0.1667, 0.8333, 0.4059], ["N", 0.0, 0.0, 0.4059], ["N", 0.1667, 0.3333, 0.4059], ["N", 0.3333, 0.6667, 0.4059], ["N", 0.3333, 0.1667, 0.4059], ["N", 0.5, 0.5, 0.4059], ["N", 0.6667, 0.8333, 0.4059], ["N", 0.5, 0.0, 0.4059], ["N", 0.6667, 0.3333, 0.4059], ["N", 0.8333, 0.6667, 0.4059], ["N", 0.8333, 0.1667, 0.4059], ["Ga", 0.0, 0.5, 0.3655], ["Ga", 0.1667, 0.8333, 0.3655], ["Ga", 0.0, 0.0, 0.3655], ["Ga", 0.1667, 0.3333, 0.3655], ["Ga", 0.3333, 0.6667, 0.3655], ["Ga", 0.3333, 0.1667, 0.3655], ["Ga", 0.5, 0.5, 0.3655], ["Ga", 0.6667, 0.8333, 0.3655], ["Ga", 0.5, 0.0, 0.3655], ["Ga", 0.6667, 0.3333, 0.3655], ["Ga", 0.8333, 0.6667, 0.3655], ["Ga", 0.8333, 0.1667, 0.3655], ["N", 0.1667, 0.6667, 0.3522], ["N", 0.3333, 1.0, 0.3522], ["N", 0.1667, 0.1667, 0.3522], ["N", 0.3333, 0.5, 0.3522], ["N", 0.5, 0.8333, 0.3522], ["N", 0.5, 0.3333, 0.3522], ["N", 0.6667, 0.6667, 0.3522], ["N", 0.8333, 1.0, 0.3522], ["N", 0.6667, 0.1667, 0.3522], ["N", 0.8333, 0.5, 0.3522], ["N", 0.0, 0.8333, 0.3522], ["N", 1.0, 0.3333, 0.3522], ["H", 0.3333, 1.0, 0.3311], ["H", 0.1667, 0.1667, 0.3311], ["H", 0.3333, 0.5, 0.3311], ["H", 0.5, 0.8333, 0.3311], ["H", 0.6667, 0.6667, 0.3311], ["H", 0.6667, 0.1667, 0.3311], ["H", 0.8333, 0.5, 0.3311], ["H", 0.0, 0.8333, 0.3311], ["H", 1.0, 0.3333, 0.3311], ["Ga", 0.9995, 0.5037, 0.9988], ["Ga", 0.1656, 0.8374, 0.9968], ["Ga", 0.9975, 0.0033, 0.9987], ["Ga", 0.1635, 0.336, 0.0028], ["Ga", 0.3268, 0.6656, 0.0024], ["Ga", 0.3303, 0.1695, 0.0012], ["Ga", 0.4944, 0.5004, 0.9999], ["Ga", 0.6603, 0.8289, 0.0023], ["Ga", 0.4955, 0.9992, 0.9991], ["Ga", 0.6647, 0.3386, 0.9991], ["Ga", 0.827, 0.6663, 0.9963], ["Ga", 0.8306, 0.1665, 0.0082], ["N", 0.1618, 0.67, 0.0134], ["N", 0.3326, 0.0024, 0.0127], ["N", 0.1616, 0.167, 0.0141], ["N", 0.3301, 0.5008, 0.0147], ["N", 0.4957, 0.8349, 0.014], ["N", 0.498, 0.3342, 0.0136], ["N", 0.6639, 0.6648, 0.0135], ["N", 0.8293, 0.9981, 0.0138], ["N", 0.6625, 0.1676, 0.0124], ["N", 0.8327, 0.5033, 0.0122], ["N", 0.9953, 0.8349, 0.0111], ["N", 0.9953, 0.3354, 0.0145], ["Ga", 0.1656, 0.6677, 0.0534], ["Ga", 0.3324, 0.9994, 0.0531], ["Ga", 0.1659, 0.1659, 0.054], ["Ga", 0.3342, 0.5006, 0.0544], ["Ga", 0.4993, 0.8338, 0.054], ["Ga", 0.4998, 0.3336, 0.0536], ["Ga", 0.6671, 0.6654, 0.0535], ["Ga", 0.8337, 0.9979, 0.0547], ["Ga", 0.6635, 0.1669, 0.0542], ["Ga", 0.8336, 0.5014, 0.0527], ["Ga", 0.9992, 0.8326, 0.0521], ["Ga", 0.0013, 0.336, 0.055], ["N", 0.0, 0.5, 0.067], ["N", 0.1667, 0.8333, 0.067], ["N", 0.0, 0.0, 0.067], ["N", 0.1667, 0.3333, 0.067], ["N", 0.3333, 0.6667, 0.067], ["N", 0.3333, 0.1667, 0.067], ["N", 0.5, 0.5, 0.067], ["N", 0.6667, 0.8333, 0.067], ["N", 0.5, 0.0, 0.067], ["N", 0.6667, 0.3333, 0.067], ["N", 0.8333, 0.6667, 0.067], ["N", 0.8333, 0.1667, 0.067], ["Ga", 0.0, 0.5, 0.1074], ["Ga", 0.1667, 0.8333, 0.1074], ["Ga", 0.0, 0.0, 0.1074], ["Ga", 0.1667, 0.3333, 0.1074], ["Ga", 0.3333, 0.6667, 0.1074], ["Ga", 0.3333, 0.1667, 0.1074], ["Ga", 0.5, 0.5, 0.1074], ["Ga", 0.6667, 0.8333, 0.1074], ["Ga", 0.5, 0.0, 0.1074], ["Ga", 0.6667, 0.3333, 0.1074], ["Ga", 0.8333, 0.6667, 0.1074], ["Ga", 0.8333, 0.1667, 0.1074], ["N", 0.1667, 0.6667, 0.1207], ["N", 0.3333, 1.0, 0.1207], ["N", 0.1667, 0.1667, 0.1207], ["N", 0.3333, 0.5, 0.1207], ["N", 0.5, 0.8333, 0.1207], ["N", 0.5, 0.3333, 0.1207], ["N", 0.6667, 0.6667, 0.1207], ["N", 0.8333, 1.0, 0.1207], ["N", 0.6667, 0.1667, 0.1207], ["N", 0.8333, 0.5, 0.1207], ["N", 0.0, 0.8333, 0.1207], ["N", 1.0, 0.3333, 0.1207], ["Ga", 0.1667, 0.6667, 0.1612], ["Ga", 0.3333, 1.0, 0.1612], ["Ga", 0.1667, 0.1667, 0.1612], ["Ga", 0.3333, 0.5, 0.1612], ["Ga", 0.5, 0.8333, 0.1612], ["Ga", 0.5, 0.3333, 0.1612], ["Ga", 0.6667, 0.6667, 0.1612], ["Ga", 0.8333, 1.0, 0.1612], ["Ga", 0.6667, 0.1667, 0.1612], ["Ga", 0.8333, 0.5, 0.1612], ["Ga", 0.0, 0.8333, 0.1612], ["Ga", 1.0, 0.3333, 0.1612], ["N", 0.0, 0.5, 0.1744], ["N", 0.1667, 0.8333, 0.1744], ["N", 0.0, 0.0, 0.1744], ["N", 0.1667, 0.3333, 0.1744], ["N", 0.3333, 0.6667, 0.1744], ["N", 0.3333, 0.1667, 0.1744], ["N", 0.5, 0.5, 0.1744], ["N", 0.6667, 0.8333, 0.1744], ["N", 0.5, 0.0, 0.1744], ["N", 0.6667, 0.3333, 0.1744], ["N", 0.8333, 0.6667, 0.1744], ["N", 0.8333, 0.1667, 0.1744], ["Ga", 0.0, 0.5, 0.2149], ["Ga", 0.1667, 0.8333, 0.2149], ["Ga", 0.0, 0.0, 0.2149], ["Ga", 0.1667, 0.3333, 0.2149], ["Ga", 0.3333, 0.6667, 0.2149], ["Ga", 0.3333, 0.1667, 0.2149], ["Ga", 0.5, 0.5, 0.2149], ["Ga", 0.6667, 0.8333, 0.2149], ["Ga", 0.5, 0.0, 0.2149], ["Ga", 0.6667, 0.3333, 0.2149], ["Ga", 0.8333, 0.6667, 0.2149], ["Ga", 0.8333, 0.1667, 0.2149], ["N", 0.1667, 0.6667, 0.2281], ["N", 0.3333, 1.0, 0.2281], ["N", 0.1667, 0.1667, 0.2281], ["N", 0.3333, 0.5, 0.2281], ["N", 0.5, 0.8333, 0.2281], ["N", 0.5, 0.3333, 0.2281], ["N", 0.6667, 0.6667, 0.2281], ["N", 0.8333, 1.0, 0.2281], ["N", 0.6667, 0.1667, 0.2281], ["N", 0.8333, 0.5, 0.2281], ["N", 0.0, 0.8333, 0.2281], ["N", 1.0, 0.3333, 0.2281], ["H", 0.3333, 1.0, 0.2492], ["H", 0.1667, 0.1667, 0.2492], ["H", 0.3333, 0.5, 0.2492], ["H", 0.5, 0.8333, 0.2492], ["H", 0.6667, 0.6667, 0.2492], ["H", 0.6667, 0.1667, 0.2492], ["H", 0.8333, 0.5, 0.2492], ["H", 0.0, 0.8333, 0.2492], ["H", 1.0, 0.3333, 0.2492], ["O", 0.9944, 0.5242, 0.6192], ["O", 0.7575, 0.7656, 0.7318], ["O", 0.4681, 0.578, 0.6674], ["O", 0.1805, 0.8253, 0.6197], ["O", 0.0071, 0.9208, 0.8337], ["O", 0.607, 0.6136, 0.9049], ["Zr", 0.6212, 0.1837, 0.6319], ["Sr", 0.1689, 0.6275, 0.8673], ["O", 0.7301, 0.6026, 0.6713], ["Zr", 0.5214, 0.869, 0.6484], ["O", 0.6684, 0.8294, 0.6697], ["O", 0.1774, 0.8538, 0.9598], ["Sr", 0.814, 0.8527, 0.9307], ["O", 0.7612, 0.314, 0.7738], ["O", 0.3266, 0.6618, 0.9643], ["O", 0.4626, 0.7209, 0.7225], ["O", 0.2672, 0.0922, 0.8525], ["Sr", 0.0118, 0.6826, 0.9308], ["O", 0.4665, 0.2145, 0.7618], ["Zr", 0.8254, 0.9312, 0.8328], ["Zr", 0.6023, 0.4582, 0.9366], ["O", 0.6593, 0.6284, 0.7965], ["O", 0.1328, 0.9283, 0.7273], ["Sr", 0.8341, 0.3342, 0.9319], ["Zr", 0.5112, 0.719, 0.8807], ["Sr", 0.2676, 0.4673, 0.7074], ["O", 0.5004, 0.9873, 0.9601], ["Zr", 0.9443, 0.4838, 0.7561], ["O", 0.0222, 0.0121, 0.6215], ["O", 0.4514, 0.8438, 0.8611], ["Sr", 0.2118, 0.3694, 0.7782], ["O", 0.4834, 0.4893, 0.9626], ["O", 0.1433, 0.3293, 0.6148], ["O", 0.6134, 0.058, 0.6657], ["O", 0.2194, 0.3531, 0.915], ["O", 0.3803, 0.5535, 0.8573], ["O", 0.5046, 0.9787, 0.6164], ["O", 0.2505, 0.2868, 0.6647], ["O", 0.1931, 0.8435, 0.8893], ["Zr", 0.8328, 0.5201, 0.6437], ["Zr", 0.282, 0.126, 0.7371], ["Sr", 0.9265, 0.6923, 0.7087], ["O", 0.007, 0.6481, 0.6669], ["O", 0.0144, 0.4956, 0.9612], ["O", 0.4196, 0.1732, 0.6196], ["Zr", 0.7567, 0.5897, 0.8771], ["O", 0.3619, 0.6701, 0.9122], ["Sr", 0.6279, 0.0681, 0.8703], ["O", 0.3898, 0.8846, 0.7798], ["O", 0.6223, 0.9034, 0.9087], ["O", 0.146, 0.3409, 0.9651], ["O", 0.3315, 0.6586, 0.62], ["O", 0.511, 0.4897, 0.7187], ["Sr", 0.2163, 0.028, 0.6464], ["Zr", 0.1972, 0.137, 0.8167], ["O", 0.9872, 0.0409, 0.9612], ["Zr", 0.5068, 0.5468, 0.8242], ["Sr", 0.4916, 0.357, 0.6776], ["O", 0.1625, 0.6252, 0.7455], ["Sr", 0.9269, 0.6748, 0.8143], ["O", 0.6648, 0.7504, 0.8492], ["Zr", 0.6495, 0.6726, 0.6401], ["O", 0.8261, 0.0824, 0.8531], ["O", 0.7947, 0.1776, 0.618], ["O", 0.9002, 0.7982, 0.8889], ["O", 0.6454, 0.8235, 0.9645], ["Sr", 0.6354, 0.4778, 0.7583], ["O", 0.4833, 0.288, 0.914], ["Zr", 0.1645, 0.1923, 0.9426], ["O", 0.1429, 0.0677, 0.9084], ["Zr", 0.1705, 0.6677, 0.6442], ["O", 0.4917, 0.5046, 0.6183], ["O", 0.798, 0.9604, 0.7944], ["O", 0.9088, 0.6374, 0.7645], ["Zr", 0.2957, 0.4521, 0.6404], ["O", 0.1669, 0.7186, 0.8186], ["O", 0.1732, 0.4988, 0.6641], ["Sr", 0.9684, 0.1629, 0.6446], ["O", 0.2073, 0.2547, 0.7357], ["O", 0.9097, 0.5826, 0.8571], ["O", 0.6077, 0.0359, 0.7446], ["O", 0.8043, 0.6567, 0.6183], ["O", 0.5917, 0.4704, 0.8514], ["Zr", 0.6019, 0.6893, 0.704], ["O", 0.8577, 0.44, 0.7198], ["Sr", 0.3486, 0.0375, 0.9308], ["Zr", 0.1979, 0.5025, 0.9354], ["O", 0.056, 0.4572, 0.7888], ["O", 0.7031, 0.375, 0.6133], ["O", 0.6395, 0.8218, 0.6174], ["O", 0.3387, 0.8083, 0.6688], ["O", 0.1932, 0.0525, 0.781], ["Sr", 0.3476, 0.8608, 0.7196], ["O", 0.807, 0.6577, 0.9584], ["O", 0.3593, 0.3426, 0.8131], ["O", 0.5995, 0.1109, 0.8175], ["O", 0.6999, 0.3339, 0.6639], ["O", 0.7756, 0.4914, 0.9099], ["Sr", 0.3625, 0.3308, 0.8787], ["O", 0.4079, 0.1395, 0.7053], ["O", 0.6658, 0.3427, 0.9613], ["O", 0.0597, 0.4972, 0.9091], ["O", 0.3054, 0.1736, 0.9635], ["Sr", 0.8696, 0.2416, 0.8122], ["Zr", 0.5705, 0.1248, 0.776], ["Sr", 0.3573, 0.9433, 0.8294], ["O", 0.0588, 0.1922, 0.8125], ["Sr", 0.6685, 0.2054, 0.707], ["O", 0.3815, 0.6118, 0.7933], ["Zr", 0.2461, 0.6787, 0.7854], ["Sr", 0.5908, 0.814, 0.7672], ["Zr", 0.4948, 0.8192, 0.9432], ["Zr", 0.0979, 0.9377, 0.8766], ["Sr", 0.9537, 0.9018, 0.7621]]}, "structure_after_r2scan": {"lattice_angstrom": [[9.567, 5.524, 0.0], [-9.567, 5.524, 0.0], [0.0, 0.0, 48.348]], "sites_fractional": [["Ga", 0.0004, 0.5016, 0.5809], ["Ga", 0.1679, 0.8317, 0.582], ["Ga", 0.0074, 0.0031, 0.5838], ["Ga", 0.1636, 0.33, 0.5777], ["Ga", 0.3347, 0.6658, 0.5811], ["Ga", 0.3509, 0.1703, 0.5833], ["Ga", 0.4997, 0.5007, 0.5793], ["Ga", 0.6667, 0.8363, 0.5795], ["Ga", 0.4958, 0.9932, 0.5783], ["Ga", 0.6732, 0.3444, 0.5763], ["Ga", 0.8339, 0.6693, 0.5797], ["Ga", 0.8295, 0.1695, 0.5805], ["N", 0.1691, 0.6665, 0.5676], ["N", 0.3322, 0.9987, 0.5673], ["N", 0.1767, 0.1664, 0.5684], ["N", 0.333, 0.5003, 0.5667], ["N", 0.4987, 0.8298, 0.5661], ["N", 0.5023, 0.3374, 0.5663], ["N", 0.667, 0.6688, 0.5668], ["N", 0.8378, 0.0039, 0.5686], ["N", 0.6619, 0.167, 0.5666], ["N", 0.8412, 0.5089, 0.5654], ["N", 0.0023, 0.8354, 0.5683], ["N", 0.9959, 0.3339, 0.5666], ["Ga", 0.1671, 0.6669, 0.5272], ["Ga", 0.3324, 0.0, 0.527], ["Ga", 0.1684, 0.1654, 0.5277], ["Ga", 0.3335, 0.5008, 0.5265], ["Ga", 0.4994, 0.8322, 0.5262], ["Ga", 0.4987, 0.333, 0.5263], ["Ga", 0.6668, 0.6668, 0.5266], ["Ga", 0.835, 0.0009, 0.5276], ["Ga", 0.6661, 0.1662, 0.5263], ["Ga", 0.8356, 0.5022, 0.5258], ["Ga", 0.0009, 0.8342, 0.5276], ["Ga", 0.9989, 0.3338, 0.5265], ["N", 0.0, 0.5, 0.5134], ["N", 0.1667, 0.8333, 0.5134], ["N", 0.0, 0.0, 0.5134], ["N", 0.1667, 0.3333, 0.5134], ["N", 0.3333, 0.6667, 0.5134], ["N", 0.3333, 0.1667, 0.5134], ["N", 0.5, 0.5, 0.5134], ["N", 0.6667, 0.8333, 0.5134], ["N", 0.5, 0.0, 0.5134], ["N", 0.6667, 0.3333, 0.5134], ["N", 0.8333, 0.6667, 0.5134], ["N", 0.8333, 0.1667, 0.5134], ["Ga", 0.0, 0.5, 0.4729], ["Ga", 0.1667, 0.8333, 0.4729], ["Ga", 0.0, 0.0, 0.4729], ["Ga", 0.1667, 0.3333, 0.4729], ["Ga", 0.3333, 0.6667, 0.4729], ["Ga", 0.3333, 0.1667, 0.4729], ["Ga", 0.5, 0.5, 0.4729], ["Ga", 0.6667, 0.8333, 0.4729], ["Ga", 0.5, 0.0, 0.4729], ["Ga", 0.6667, 0.3333, 0.4729], ["Ga", 0.8333, 0.6667, 0.4729], ["Ga", 0.8333, 0.1667, 0.4729], ["N", 0.1667, 0.6667, 0.4596], ["N", 0.3333, 1.0, 0.4596], ["N", 0.1667, 0.1667, 0.4596], ["N", 0.3333, 0.5, 0.4596], ["N", 0.5, 0.8333, 0.4596], ["N", 0.5, 0.3333, 0.4596], ["N", 0.6667, 0.6667, 0.4596], ["N", 0.8333, 1.0, 0.4596], ["N", 0.6667, 0.1667, 0.4596], ["N", 0.8333, 0.5, 0.4596], ["N", 0.0, 0.8333, 0.4596], ["N", 1.0, 0.3333, 0.4596], ["Ga", 0.1667, 0.6667, 0.4192], ["Ga", 0.3333, 1.0, 0.4192], ["Ga", 0.1667, 0.1667, 0.4192], ["Ga", 0.3333, 0.5, 0.4192], ["Ga", 0.5, 0.8333, 0.4192], ["Ga", 0.5, 0.3333, 0.4192], ["Ga", 0.6667, 0.6667, 0.4192], ["Ga", 0.8333, 1.0, 0.4192], ["Ga", 0.6667, 0.1667, 0.4192], ["Ga", 0.8333, 0.5, 0.4192], ["Ga", 0.0, 0.8333, 0.4192], ["Ga", 1.0, 0.3333, 0.4192], ["N", 0.0, 0.5, 0.4059], ["N", 0.1667, 0.8333, 0.4059], ["N", 0.0, 0.0, 0.4059], ["N", 0.1667, 0.3333, 0.4059], ["N", 0.3333, 0.6667, 0.4059], ["N", 0.3333, 0.1667, 0.4059], ["N", 0.5, 0.5, 0.4059], ["N", 0.6667, 0.8333, 0.4059], ["N", 0.5, 0.0, 0.4059], ["N", 0.6667, 0.3333, 0.4059], ["N", 0.8333, 0.6667, 0.4059], ["N", 0.8333, 0.1667, 0.4059], ["Ga", 0.0, 0.5, 0.3655], ["Ga", 0.1667, 0.8333, 0.3655], ["Ga", 0.0, 0.0, 0.3655], ["Ga", 0.1667, 0.3333, 0.3655], ["Ga", 0.3333, 0.6667, 0.3655], ["Ga", 0.3333, 0.1667, 0.3655], ["Ga", 0.5, 0.5, 0.3655], ["Ga", 0.6667, 0.8333, 0.3655], ["Ga", 0.5, 0.0, 0.3655], ["Ga", 0.6667, 0.3333, 0.3655], ["Ga", 0.8333, 0.6667, 0.3655], ["Ga", 0.8333, 0.1667, 0.3655], ["N", 0.1667, 0.6667, 0.3522], ["N", 0.3333, 1.0, 0.3522], ["N", 0.1667, 0.1667, 0.3522], ["N", 0.3333, 0.5, 0.3522], ["N", 0.5, 0.8333, 0.3522], ["N", 0.5, 0.3333, 0.3522], ["N", 0.6667, 0.6667, 0.3522], ["N", 0.8333, 1.0, 0.3522], ["N", 0.6667, 0.1667, 0.3522], ["N", 0.8333, 0.5, 0.3522], ["N", 0.0, 0.8333, 0.3522], ["N", 1.0, 0.3333, 0.3522], ["H", 0.3333, 1.0, 0.3311], ["H", 0.1667, 0.1667, 0.3311], ["H", 0.3333, 0.5, 0.3311], ["H", 0.5, 0.8333, 0.3311], ["H", 0.6667, 0.6667, 0.3311], ["H", 0.6667, 0.1667, 0.3311], ["H", 0.8333, 0.5, 0.3311], ["H", 0.0, 0.8333, 0.3311], ["H", 1.0, 0.3333, 0.3311], ["Ga", 0.0024, 0.5026, 0.9989], ["Ga", 0.166, 0.8351, 0.9971], ["Ga", 0.9979, 0.0012, 0.9988], ["Ga", 0.1647, 0.3336, 0.0024], ["Ga", 0.329, 0.6644, 0.002], ["Ga", 0.3318, 0.1671, 0.0011], ["Ga", 0.4965, 0.498, 0.9992], ["Ga", 0.6636, 0.8269, 0.0018], ["Ga", 0.4979, 0.9959, 0.9985], ["Ga", 0.6663, 0.3354, 0.9991], ["Ga", 0.8287, 0.6628, 0.9961], ["Ga", 0.8321, 0.1646, 0.0084], ["N", 0.1648, 0.6691, 0.0134], ["N", 0.3349, 0.0003, 0.0125], ["N", 0.1631, 0.1651, 0.014], ["N", 0.3319, 0.4989, 0.0142], ["N", 0.4988, 0.8327, 0.0137], ["N", 0.4997, 0.3326, 0.0134], ["N", 0.6654, 0.662, 0.0133], ["N", 0.8306, 0.9965, 0.014], ["N", 0.6634, 0.1646, 0.0125], ["N", 0.8344, 0.5007, 0.0123], ["N", 0.9958, 0.8327, 0.0112], ["N", 0.9974, 0.3337, 0.0145], ["Ga", 0.1661, 0.6677, 0.0534], ["Ga", 0.3329, 0.9992, 0.053], ["Ga", 0.1661, 0.1658, 0.0539], ["Ga", 0.3345, 0.5004, 0.0541], ["Ga", 0.4997, 0.8336, 0.0538], ["Ga", 0.4999, 0.3337, 0.0534], ["Ga", 0.6672, 0.6648, 0.0533], ["Ga", 0.8336, 0.9974, 0.0547], ["Ga", 0.6634, 0.1665, 0.0541], ["Ga", 0.8339, 0.5012, 0.0527], ["Ga", 0.9991, 0.8322, 0.0521], ["Ga", 0.0017, 0.3361, 0.0549], ["N", 0.0, 0.5, 0.067], ["N", 0.1667, 0.8333, 0.067], ["N", 0.0, 0.0, 0.067], ["N", 0.1667, 0.3333, 0.067], ["N", 0.3333, 0.6667, 0.067], ["N", 0.3333, 0.1667, 0.067], ["N", 0.5, 0.5, 0.067], ["N", 0.6667, 0.8333, 0.067], ["N", 0.5, 0.0, 0.067], ["N", 0.6667, 0.3333, 0.067], ["N", 0.8333, 0.6667, 0.067], ["N", 0.8333, 0.1667, 0.067], ["Ga", 0.0, 0.5, 0.1074], ["Ga", 0.1667, 0.8333, 0.1074], ["Ga", 0.0, 0.0, 0.1074], ["Ga", 0.1667, 0.3333, 0.1074], ["Ga", 0.3333, 0.6667, 0.1074], ["Ga", 0.3333, 0.1667, 0.1074], ["Ga", 0.5, 0.5, 0.1074], ["Ga", 0.6667, 0.8333, 0.1074], ["Ga", 0.5, 0.0, 0.1074], ["Ga", 0.6667, 0.3333, 0.1074], ["Ga", 0.8333, 0.6667, 0.1074], ["Ga", 0.8333, 0.1667, 0.1074], ["N", 0.1667, 0.6667, 0.1207], ["N", 0.3333, 1.0, 0.1207], ["N", 0.1667, 0.1667, 0.1207], ["N", 0.3333, 0.5, 0.1207], ["N", 0.5, 0.8333, 0.1207], ["N", 0.5, 0.3333, 0.1207], ["N", 0.6667, 0.6667, 0.1207], ["N", 0.8333, 1.0, 0.1207], ["N", 0.6667, 0.1667, 0.1207], ["N", 0.8333, 0.5, 0.1207], ["N", 0.0, 0.8333, 0.1207], ["N", 1.0, 0.3333, 0.1207], ["Ga", 0.1667, 0.6667, 0.1612], ["Ga", 0.3333, 1.0, 0.1612], ["Ga", 0.1667, 0.1667, 0.1612], ["Ga", 0.3333, 0.5, 0.1612], ["Ga", 0.5, 0.8333, 0.1612], ["Ga", 0.5, 0.3333, 0.1612], ["Ga", 0.6667, 0.6667, 0.1612], ["Ga", 0.8333, 1.0, 0.1612], ["Ga", 0.6667, 0.1667, 0.1612], ["Ga", 0.8333, 0.5, 0.1612], ["Ga", 0.0, 0.8333, 0.1612], ["Ga", 1.0, 0.3333, 0.1612], ["N", 0.0, 0.5, 0.1744], ["N", 0.1667, 0.8333, 0.1744], ["N", 0.0, 0.0, 0.1744], ["N", 0.1667, 0.3333, 0.1744], ["N", 0.3333, 0.6667, 0.1744], ["N", 0.3333, 0.1667, 0.1744], ["N", 0.5, 0.5, 0.1744], ["N", 0.6667, 0.8333, 0.1744], ["N", 0.5, 0.0, 0.1744], ["N", 0.6667, 0.3333, 0.1744], ["N", 0.8333, 0.6667, 0.1744], ["N", 0.8333, 0.1667, 0.1744], ["Ga", 0.0, 0.5, 0.2149], ["Ga", 0.1667, 0.8333, 0.2149], ["Ga", 0.0, 0.0, 0.2149], ["Ga", 0.1667, 0.3333, 0.2149], ["Ga", 0.3333, 0.6667, 0.2149], ["Ga", 0.3333, 0.1667, 0.2149], ["Ga", 0.5, 0.5, 0.2149], ["Ga", 0.6667, 0.8333, 0.2149], ["Ga", 0.5, 0.0, 0.2149], ["Ga", 0.6667, 0.3333, 0.2149], ["Ga", 0.8333, 0.6667, 0.2149], ["Ga", 0.8333, 0.1667, 0.2149], ["N", 0.1667, 0.6667, 0.2281], ["N", 0.3333, 1.0, 0.2281], ["N", 0.1667, 0.1667, 0.2281], ["N", 0.3333, 0.5, 0.2281], ["N", 0.5, 0.8333, 0.2281], ["N", 0.5, 0.3333, 0.2281], ["N", 0.6667, 0.6667, 0.2281], ["N", 0.8333, 1.0, 0.2281], ["N", 0.6667, 0.1667, 0.2281], ["N", 0.8333, 0.5, 0.2281], ["N", 0.0, 0.8333, 0.2281], ["N", 1.0, 0.3333, 0.2281], ["H", 0.3333, 1.0, 0.2492], ["H", 0.1667, 0.1667, 0.2492], ["H", 0.3333, 0.5, 0.2492], ["H", 0.5, 0.8333, 0.2492], ["H", 0.6667, 0.6667, 0.2492], ["H", 0.6667, 0.1667, 0.2492], ["H", 0.8333, 0.5, 0.2492], ["H", 0.0, 0.8333, 0.2492], ["H", 1.0, 0.3333, 0.2492], ["O", 0.9969, 0.5248, 0.6191], ["O", 0.7604, 0.7514, 0.7306], ["O", 0.4684, 0.5706, 0.6676], ["O", 0.1826, 0.8248, 0.6197], ["O", 0.0112, 0.9214, 0.8373], ["O", 0.624, 0.6007, 0.9041], ["Zr", 0.6256, 0.1827, 0.6319], ["Sr", 0.2099, 0.6312, 0.8687], ["O", 0.7309, 0.5992, 0.6708], ["Zr", 0.5223, 0.8676, 0.6486], ["O", 0.6631, 0.821, 0.6699], ["O", 0.1751, 0.8477, 0.9601], ["Sr", 0.8283, 0.8405, 0.9295], ["O", 0.7633, 0.3153, 0.7769], ["O", 0.336, 0.6605, 0.964], ["O", 0.4629, 0.7106, 0.7234], ["O", 0.275, 0.0821, 0.8537], ["Sr", 0.0196, 0.6714, 0.9305], ["O", 0.4671, 0.2008, 0.7628], ["Zr", 0.8475, 0.9684, 0.8323], ["Zr", 0.608, 0.4466, 0.9365], ["O", 0.6336, 0.6054, 0.7939], ["O", 0.1396, 0.9246, 0.7277], ["Sr", 0.849, 0.323, 0.934], ["Zr", 0.5427, 0.722, 0.8791], ["Sr", 0.2698, 0.459, 0.7084], ["O", 0.5069, 0.9785, 0.9597], ["Zr", 0.942, 0.4836, 0.758], ["O", 0.0261, 0.0145, 0.6213], ["O", 0.462, 0.8349, 0.8614], ["Sr", 0.1801, 0.3388, 0.7809], ["O", 0.4887, 0.4835, 0.9618], ["O", 0.1452, 0.3321, 0.6147], ["O", 0.6174, 0.0563, 0.6657], ["O", 0.2219, 0.3407, 0.9147], ["O", 0.3938, 0.5555, 0.8577], ["O", 0.5075, 0.9784, 0.6164], ["O", 0.247, 0.2822, 0.6643], ["O", 0.2162, 0.8442, 0.8906], ["Zr", 0.8345, 0.5191, 0.6436], ["Zr", 0.2844, 0.1217, 0.7379], ["Sr", 0.9304, 0.6893, 0.7086], ["O", 0.0086, 0.6466, 0.667], ["O", 0.0242, 0.494, 0.9617], ["O", 0.4211, 0.1719, 0.62], ["Zr", 0.7595, 0.557, 0.8769], ["O", 0.3817, 0.6601, 0.9121], ["Sr", 0.6207, 0.0623, 0.8736], ["O", 0.3896, 0.867, 0.7813], ["O", 0.6381, 0.8952, 0.9085], ["O", 0.1483, 0.333, 0.9647], ["O", 0.3338, 0.6583, 0.6203], ["O", 0.5082, 0.4788, 0.7175], ["Sr", 0.2155, 0.0234, 0.6471], ["Zr", 0.1863, 0.118, 0.8192], ["O", 0.986, 0.0342, 0.9613], ["Zr", 0.4909, 0.5257, 0.8227], ["Sr", 0.4908, 0.3494, 0.6762], ["O", 0.1562, 0.6135, 0.7466], ["Sr", 0.9173, 0.6774, 0.817], ["O", 0.699, 0.7772, 0.8503], ["Zr", 0.6487, 0.6692, 0.6401], ["O", 0.8219, 0.104, 0.8543], ["O", 0.7991, 0.1782, 0.618], ["O", 0.9202, 0.7549, 0.8884], ["O", 0.6598, 0.8195, 0.9639], ["Sr", 0.6369, 0.4668, 0.7561], ["O", 0.4821, 0.2778, 0.9142], ["Zr", 0.1647, 0.1825, 0.9425], ["O", 0.125, 0.0439, 0.9095], ["Zr", 0.1726, 0.667, 0.6445], ["O", 0.4904, 0.5029, 0.618], ["O", 0.8008, 0.9362, 0.7936], ["O", 0.9155, 0.6402, 0.768], ["Zr", 0.2967, 0.4516, 0.6408], ["O", 0.1628, 0.714, 0.821], ["O", 0.175, 0.4986, 0.6647], ["Sr", 0.9744, 0.1664, 0.6452], ["O", 0.2035, 0.2461, 0.7367], ["O", 0.868, 0.5062, 0.8506], ["O", 0.6098, 0.0305, 0.7455], ["O", 0.8053, 0.6564, 0.6182], ["O", 0.5898, 0.4682, 0.8508], ["Zr", 0.6014, 0.6801, 0.704], ["O", 0.8346, 0.4398, 0.7234], ["Sr", 0.3509, 0.027, 0.932], ["Zr", 0.2133, 0.4986, 0.9352], ["O", 0.0494, 0.4539, 0.7911], ["O", 0.7034, 0.3734, 0.6135], ["O", 0.6421, 0.8208, 0.6175], ["O", 0.3399, 0.8088, 0.6691], ["O", 0.1855, 0.0528, 0.7818], ["Sr", 0.3503, 0.8531, 0.7212], ["O", 0.8116, 0.646, 0.9581], ["O", 0.3393, 0.3252, 0.8156], ["O", 0.6005, 0.1099, 0.819], ["O", 0.7064, 0.3324, 0.664], ["O", 0.7782, 0.4624, 0.9099], ["Sr", 0.3679, 0.3267, 0.8784], ["O", 0.4095, 0.1388, 0.7056], ["O", 0.6698, 0.3315, 0.9614], ["O", 0.0776, 0.4976, 0.9092], ["O", 0.307, 0.1669, 0.9635], ["Sr", 0.861, 0.3041, 0.8241], ["Zr", 0.5829, 0.1242, 0.7774], ["Sr", 0.3658, 0.9358, 0.8297], ["O", 0.0399, 0.1683, 0.8183], ["Sr", 0.6645, 0.1983, 0.7073], ["O", 0.3622, 0.5883, 0.7952], ["Zr", 0.2359, 0.6652, 0.7872], ["Sr", 0.5823, 0.7957, 0.7695], ["Zr", 0.5072, 0.8116, 0.9425], ["Zr", 0.1079, 0.9252, 0.8775], ["Sr", 0.9514, 0.8939, 0.7613]]}, "definitions": "The barrier for holes is the channel's valence edge less the insulator's, and that for electrons is the insulator's conduction edge less the channel's. By our own rule, the glass's valence edge passes over one filled level for every 20 anions, which in oxides usually puts it 0.2 to 0.7 eV under the highest, and with nitrogen can put it further. Its conduction edge passes over up to as many empty levels that are spread over fewer than ten atoms.", "run_times": ["r²SCAN and HSE06 on the channel's crystal (4 atoms): 11 s on 16 vCPUs (Intel Xeon).", "melt, quench and vibrations of the glass with PET-MAD, 6 runs (100 atoms): 1,918 to 2,003 s each on 4 vCPUs (AMD EPYC).", "r²SCAN relaxation of the glass in the DFT code, 6 runs (100 atoms): 253 to 902 s each on 16 vCPUs (AMD EPYC, Intel Xeon).", "levels of the glass in the DFT code, once with HSE06 and twice with dielectric-dependent PBE0, 6 runs (100 atoms): 263 to 706 s each on 16 vCPUs (AMD EPYC, Intel Xeon).", "melt and quench of the insulator on the channel with PET-MAD, 10 runs (282 atoms): 787 to 1,663 s each on 16 vCPUs (AMD EPYC, Intel Xeon).", "r²SCAN relaxation of the stack in the DFT code, 10 runs (372 atoms): 418 to 1,068 s each on 16 vCPUs (AMD EPYC, Intel Xeon)."]}